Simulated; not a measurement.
{"formula": "CsSrTaO4", "space_group": "P2_1/m", "property": "spin–orbit splittings at the band edges", "method": {"name": "r²SCAN with spin–orbit coupling", "program": "dft", "known_error": "In our tests on 11 semiconductors with no atom heavier than tellurium, r²SCAN's split-off energies were typically 5% under the measured ones (in Carrier and Wei, arXiv:cond-mat/0403409), while its gaps are usually too narrow, and its spin splittings have had only one test against measurement (Sakano et al., arXiv:1205.3005)."}, "notes": ["The bands, and so the gap, were made self-consistent with spin–orbit coupling, with no atom moved.", "The crystal has an inversion, which with time reversal keeps every level twofold, so no band's spins are split.", "Coordinates of k are in the reciprocal axes of the conventional cell.", "The remaining notes are on the crystal's structure and ground state.", "In a wide-gap oxide of Ti, V, Nb, Ta, Mo or W, the gap in r²SCAN is typically 0 to 15% below the measured edge of absorption, by our tests."], "values": {"r²SCAN_gap_without_the_coupling_eV": 4.71, "r²SCAN_gap_with_the_coupling_eV": 4.69, "valence_top_at": "near k = (0.25, 0, −0.58)", "conduction_bottom_at": "Γ", "valence_spin_splitting_meV": 0, "valence_spin_splitting_coefficient_α_eV_Å": 0, "conduction_spin_splitting_meV": 0, "conduction_spin_splitting_coefficient_α_eV_Å": 0}, "structure": {"cell": {"a": 6.432, "b": 6.381, "c": 7.99, "beta": 106.35}, "sites": [["Cs", "2e", 0.2074, 0.25, 0.4324], ["Sr", "2e", 0.3017, 0.25, 0.9497], ["Ta", "2e", 0.7685, 0.25, 0.847], ["O", "2e", 0.9409, 0.25, 0.696], ["O", "2e", 0.9652, 0.25, 0.0633], ["O", "4f", 0.4213, 0.5247, 0.1719]], "relaxed_in": "r²SCAN", "starting_structure": "a calculated one from the Alexandria database"}, "ground_state": {"method": "r²SCAN", "program": "dft", "energy_above_hull_meV_per_atom": 101, "magnetic_order": "none"}, "notes_on_the_results": {"notes": ["Without the coupling, neither edge is a threefold level that lies clear of the other bands, so no split-off energy is given."]}, "run_times": {"this_property": ["r²SCAN+SOC single point with band energies (14 atoms, 30 k-points, with a search for the band edges over many further k-points): 18 s on 16 vCPUs (Intel Xeon)."]}}